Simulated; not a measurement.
{"formula": "Ca2SnSbO6", "space_group": "P2_1/m", "property": "plasma frequency and Fermi velocity", "method": {"name": "r²SCAN", "program": "The DFT code and BoltzTraP2 26.3.1", "known_error": "In our tests on 28 metals, its plasma frequencies missed the measured ones by 13% in the median and were mostly too high, most of all in the magnets Fe and FeSn, at 1.7 and 2.6 times the measured."}, "notes": ["BoltzTraP2 interpolated the bands from 232 irreducible k-points. The sums over the Fermi surface are at 300 K, without spin–orbit coupling. The plasma frequency is Drude's, unscreened. All electrons are taken to have one mean free path λ, which isn't calculated. Correlations that make electrons heavier are left out."], "caution": "The crystal's structure or ground state is in some doubt; see the notes after the results.", "structure": {"cell": {"a": 5.56, "b": 8.008, "c": 5.771, "beta": 90.08}, "sites": [["Ca", "2e", 0.0153, 0.25, 0.4418], ["Ca", "2e", 0.4836, 0.25, 0.9465], ["Sn", "2a", 0, 0, 0], ["Sb", "2d", 0.5, 0, 0.5], ["O", "2e", 0.6002, 0.25, 0.5369], ["O", "2e", 0.8898, 0.25, 0.0427], ["O", "4f", 0.1943, 0.0573, 0.7022], ["O", "4f", 0.3008, 0.0572, 0.1986]], "relaxed_in": "r²SCAN", "starting_structure": "a calculated one from the Materials Project"}, "values": {"plasma_frequency_eV": 2.32, "rms_fermi_velocity_1e5_m_per_s": 5.3, "resistivity_times_mean_free_path_1e-16_ohm_m2": 51.6, "lowest_plasma_frequency_eV": 1.28, "highest_plasma_frequency_eV": 3.39, "resistivity_times_mean_free_path_along_best_axis_1e-16_ohm_m2": 26.0, "resistivity_times_mean_free_path_along_worst_axis_1e-16_ohm_m2": 143}, "ground_state": {"method": "r²SCAN", "program": "dft", "energy_above_hull_meV_per_atom": 112, "magnetic_order": "none"}, "notes_on_the_results": {"notes": ["The plasma frequency is 3.39 eV along b, 1.75 at 2° from c and 1.28 at 2° from the normal to the bc plane, with a root mean square of 2.32. On their own k-mesh, these sums have 0.094 states per eV and atom at the Fermi level.", "The resistivity times λ is 26.0 × 10⁻¹⁶ Ω m² along b, 78.7 along c and 143 along a, with a harmonic mean of 51.6.", "The remaining notes are on the crystal's structure and ground state.", "By the formula's charges, its Sb has a partly filled s shell, so in the real crystal those ions may split into two valences and open a gap. In our tests BaBiO₃, SrBiO₃ and BiO₂ were metals with one Bi site, but had gaps in lower forms with two."]}, "run_times": {"this_property": ["r²SCAN single point with band energies, 3 runs (20 atoms, 200 k-points): from 15 s (bands at 87 k-points) to 35 s (bands at 320 k-points) on 16 vCPUs (AMD EPYC), summing to 81 s.", "BoltzTraP2, band interpolation and Boltzmann transport, 2 runs (20 atoms, 2 bands): 3 s (87 irreducible k-points) and 3 s (232 irreducible k-points) on 4 vCPUs (AMD EPYC).", "Together these used 22 vCPU-minutes."]}}